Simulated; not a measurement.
{"formula": "Mg2SnGeP4", "space_group": "I-4", "property": "point defect", "of": {"defect": "Al on Sn's site"}, "method": {"name": "HSE06 supercell at one k-point, with the atoms held where r²SCAN left them after a search in PBEsol, and corrected for its size", "program": "VASP 6.6.1, with our DFT code for the band gap and the permittivities, and pydefect 0.10.1 for the correction", "known_error": "Only two deep acceptors' levels were checked, which were 0.06 and 0.13 eV deeper than measured; it binds localised holes less deeply than our study in r²SCAN, by up to 2 eV in the widest gaps."}, "notes": ["Charges from +1 to −1 were calculated, in a supercell of 48 atoms whose images lie 10.8 Å apart. There, at one mean-value k-point, away from Γ, VASP relaxed ten defect structures with PBEsol, and then, with r²SCAN, the best at each charge that the defect held. A relaxation stops, often at its first step in the second functional, once it is predicted to gain under 4 meV more in the first or 8 meV in the second, and that gain is counted. One that runs out of steps may have up to 50 meV left. The size correction (after Kumagai and Oba) uses a static permittivity of 10.5 to 11.1 by axis.", "VASP then ran HSE06 on three of the defect's structures and on the perfect cell, with the atoms held. Those are the states that were stable in r²SCAN or might become so, and the hybrid hasn't tested any other charge. The valence-band top is the perfect cell's highest level, moved by r²SCAN's step from its k-point to the true top, and the gap of 2.3 eV is HSE06's by our DFT code. These values leave out spin–orbit coupling, which hardly changes the ground state's gap.", "Only the nearest neighbours are listed, so longer bonds may be left out.", "A shallow level's depth isn't the hybrid's own, since the model takes its mass and permittivity from the study in r²SCAN.", "The remaining notes are on the crystal's structure and ground state.", "The gap in r²SCAN is typically 20 to 30% too narrow, by our tests."], "values": {"host_band_gap_eV": 2.27, "stable_charges": [0, -1], "further_charges_may_be_stable": true, "transition_levels": [{"charges": "0/-1", "above_valence_band_eV": 0.06, "below_conduction_band_eV": 2.21, "kind": "shallow acceptor"}]}, "structure": {"cell": {"a": 5.827, "c": 11.085}, "sites": [["Mg", "2a", 0, 0, 0], ["Mg", "2c", 0, 0.5, 0.25], ["Sn", "2b", 0, 0, 0.5], ["Ge", "2d", 0, 0.5, 0.75], ["P", "8g", 0.2329, 0.2652, 0.6309]], "relaxed_in": "r²SCAN", "starting_structure": "a calculated one from the Open Quantum Materials Database"}, "ground_state": {"method": "r²SCAN", "program": "our DFT code", "energy_above_hull_meV_per_atom": 7, "magnetic_order": "none"}, "notes_on_the_results": {"notes": ["As the Fermi level rises through the gap, the defect's charge goes from 0 to −1. (0/−1) is shallow: no deeper state of its hole was found, and a hydrogen-like model with a calculated band mass of 0.51 free-electron masses binds it by roughly 0.06 eV. No positive state was found to be stable in the gap (but no starting structure put a second hole into the first one's distortion).", "Counting from the valence-band top, the study from r²SCAN's energies, in the same gap, has (0/−1) at 0.15 eV. That study's energy at a charge of 0 isn't plain r²SCAN's, whose self-interaction tends to spread a carrier. The trapped hole's energy is taken from its orbital, as calculated in the same structure without that carrier.", "At a charge of −1, it has 4 P at 2.37 Å, where Sn had 4 P at 2.52 Å."]}, "run_times": {"this_property": ["Our DFT code, r²SCAN single point (8 atoms, 4×4×4 k-mesh): 5 s on 4 vCPUs (Intel Xeon 6975P-C).", "Our DFT code, HSE06 single point with band energies (8 atoms, 4×4×4 k-mesh, bands at 2 k-points): 51 s on 16 vCPUs (AMD EPYC).", "Our DFT code, r²SCAN single point with band energies (8 atoms, 5×5×5 k-mesh, bands at 4 k-points): 8 s on 4 vCPUs (AMD EPYC).", "Our DFT code, r²SCAN DFPT Γ-point phonons, permittivity and Born charges with their ground state (8 atoms, 75 k-points, 7×7×7 k-mesh for the density and further k-points of its own for the field's response): 69 s on 4 vCPUs (AMD EPYC 9R45).", "pydefect, finite-size charge corrections, 14 runs: 1 to 3 s each on 4 vCPUs, summing to 29 s.", "Its runs, timed or not, include those on the perfect crystal, and the semilocal search for the defect's structures."]}}